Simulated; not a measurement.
{"formula": "LuTiO3Br", "space_group": "C2/m", "property": "Bader charges", "method": {"name": "r²SCAN, with Bader's analysis of the density", "program": "our DFT code", "known_error": "In our tests on over 100 crystals, our DFT code's and VASP's mean charges of an element differed by 0.01 e in the median, and by about 0.3 e at most, in perchlorates, where our DFT code's match a calculation with all the electrons."}, "notes": ["A Bader charge is not an oxidation state: in a salt it's usually smaller, and in an alloy it also counts how the atoms share the space.", "Our own script averages the atoms' charges, and gives any maximum of the density on a bond between two like atoms of a non-metal or metalloid to those atoms.", "The remaining notes are on the crystal's structure and ground state.", "In a wide-gap oxide of Ti, V, Nb, Ta, Mo or W, the gap in r²SCAN is typically 0 to 15% below the measured edge of absorption, by our tests."], "values": {"mean_charges_e": {"Lu": 2.18, "Ti": 2.34, "O": -1.26, "Br": -0.73}, "mean_basin_volumes_Å3": {"Lu": 12.7, "Ti": 7.0, "O": 13.6, "Br": 30.7}}, "structure": {"cell": {"a": 9.829, "b": 3.868, "c": 10.005, "beta": 106.6}, "sites": [["Lu", "4i", 0.225, 0, 0.2159], ["Ti", "4i", 0.3817, 0, 0.5692], ["O", "4i", 0.1691, 0, 0.4361], ["O", "4i", 0.3441, 0, 0.7412], ["O", "4i", 0.4225, 0, 0.3779], ["Br", "4i", 0.1093, 0, 0.901]], "relaxed_in": "r²SCAN", "starting_structure": "a calculated one, made by putting other elements into a structure from the Materials Project or the Crystallography Open Database and relaxing it with the learned potential PET-OMat"}, "ground_state": {"method": "r²SCAN", "program": "our DFT code", "energy_above_hull_meV_per_atom": 0, "magnetic_order": "none"}, "run_times": {"this_property": ["Our DFT code, r²SCAN single point with Bader charges (12 atoms, 200 k-points): 14 s on 4 vCPUs (AMD EPYC)."]}}